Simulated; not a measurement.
{"formula": "CoPd5Pt6", "space_group": "Immm", "property": "electric field gradients and quadrupole couplings", "method": {"name": "r²SCAN", "program": "our DFT code", "known_error": "These runs use our DFT code's usual PAW data, as the ground state did."}, "notes": ["The gradients are for atoms at rest. Vzz is the tensor's principal value of largest size. A coupling is the size of eQVzz/h, for the isotope's tabulated quadrupole moment Q (Stone, IAEA, INDC(NDS)-0833, 2021). A site's number counts its element's sites in the structure's order.", "Spin–orbit coupling is left out, which can move the gradients at and beside Pt. In our tests it moved some heavy elements' by next to nothing, and Bi's in Bi₂Se₃ by over half.", "The gradients are those of the magnetic state, whose order, uneven filling of the orbitals or slight distortion can give a site a gradient or an asymmetry that the structure's symmetry forbids. Where it makes a site's atoms differ, the largest is given. An NQR line leaves out the hyperfine field of that order, which would split it.", "The remaining notes are on the crystal's structure and ground state.", "r²SCAN puts the magnetic metals Cr, Fe and Co too low in energy beside many of their compounds, so one that has been made can seem unstable, most of all where that element is among its competing phases.", "r²SCAN can give a metal moments that are too large, or that the real one lacks, and can choose the wrong order."], "caution": "Some of these results are doubtful; see the notes after them.", "structure": {"cell": {"a": 3.877, "b": 7.868, "c": 11.69}, "sites": [["Co", "2a", 0, 0, 0], ["Pd", "2d", 0.5, 0, 0.5], ["Pd", "4i", 0, 0, 0.3354], ["Pd", "4j", 0.5, 0, 0.1636], ["Pt", "4h", 0, 0.2577, 0.5], ["Pt", "8l", 0, 0.2467, 0.1652]], "relaxed_in": "r²SCAN", "starting_structure": "a calculated one from the Alexandria database"}, "values": {"sites": {"Co": {"Vzz_1e21_V_per_m2": -3.08, "asymmetry": 0.09, "isotope": "59Co", "quadrupole_coupling_size_MHz": 31.3, "highest_NQR_line_MHz": 6.7}, "Pd1": {"Vzz_1e21_V_per_m2": 1.97, "asymmetry": 0.6, "isotope": "105Pd", "quadrupole_coupling_size_MHz": 31.5, "highest_NQR_line_MHz": 8.9}, "Pd2": {"Vzz_1e21_V_per_m2": 1.64, "asymmetry": 0.44, "isotope": "105Pd", "quadrupole_coupling_size_MHz": 26.1, "highest_NQR_line_MHz": 7.56}, "Pd3": {"Vzz_1e21_V_per_m2": -0.42, "asymmetry": 0.54, "isotope": "105Pd", "quadrupole_coupling_size_MHz": 6.69, "highest_NQR_line_MHz": 1.91}, "Pt1": {"Vzz_1e21_V_per_m2": 0.49, "asymmetry": 0.91, "Vzz_axis": "along a"}, "Pt2": {"Vzz_1e21_V_per_m2": 0.3, "asymmetry": 0.11, "Vzz_axis": "along its bonds to Co and Pd"}}}, "ground_state": {"method": "r²SCAN", "program": "our DFT code", "energy_above_hull_meV_per_atom": 9, "magnetic_order": "ferromagnetic"}, "notes_on_the_results": {"notes": ["At Pt1, a coarser mesh of k-points changes the gradient by 19%.", "At Pt2, a coarser mesh of k-points changes the gradient by 20%.", "By Löwdin's projections in our DFT code, Pt1's d orbitals hold 8.98 electrons, and dxy + dx²−y² − (dxz + dyz)/2 − dz² is +0.01, with z along the axis of Vzz; Pt2's d orbitals hold 8.99 electrons, and dxy + dx²−y² − (dxz + dyz)/2 − dz² is −0.03, with z along the axis of Vzz. These counts move charge from anions to cations, so they compare only between sites with like neighbours, and to about 0.03 electron. A positive imbalance makes Vzz more positive, but uneven p orbitals, which aren't counted, often outweigh it.", "The gradient at Pd1, Pd2, Pd3, Pt1 and Pt2 is what is left of large parts that cancel. In our repeats of gradients over 0.3 × 10²¹ V/m² that passed our other checks, our DFT code's and VASP's sizes differed by over a quarter at 3 of 36 sites of Pd.", "At Co, Pd1, Pd2 and Pd3, a coarser mesh of k-points may change the gradient by up to a quarter, or by 0.04 × 10²¹ V/m² where it is small.", "We haven't compared a gradient at Pt1 and Pt2 with measurement, so the known error doesn't cover it.", "Where the asymmetry is near 1, Vzz's sign and axis say little."]}, "run_times": {"this_property": ["Our DFT code, r²SCAN single point with electric field gradients (12 atoms, 1,080 k-points, spin-polarised): 46 s on 16 vCPUs (AMD EPYC).", "Our DFT code, r²SCAN single point with electric field gradients on a coarser k-mesh as a check (12 atoms, 540 k-points, spin-polarised): 49 s on 16 vCPUs (Intel Xeon).", "Our DFT code, r²SCAN single point (12 atoms, 540 k-points, spin-polarised): 85 s on 16 vCPUs (Intel Xeon).", "Together these used 48 vCPU-minutes."]}}